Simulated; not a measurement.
{"formula": "Fe2Al9Si4O24", "space_group": "C2/m", "property": "band gap and magnetic moments under pressure", "method": {"name": "r²SCAN+U (U = 2.5 eV on Fe), from cells of slightly less and more volume with the shape and atoms relaxed, at 0 K", "program": "dft", "known_error": "In our tests of r²SCAN on nine mostly stiff crystals without moments, the gap's dE/d ln V was on average 1.0 eV from the measured one and its dE/dP 7 meV per GPa, though a soft crystal's error per GPa can be many times that, and those tests say nothing of a magnet's slopes."}, "notes": ["The remaining notes are on the crystal's structure and ground state.", "In our tests on oxides, the gap in r²SCAN with a U missed measured ones by 0.5 eV on average, and was about as often too wide as too narrow.", "r²SCAN+U can choose the wrong magnetic order, or give one to a crystal that really has none."], "caution": "Some of these results are doubtful; see the notes after them.", "structure": {"cell": {"a": 7.791, "b": 16.629, "c": 5.648, "beta": 90.62}, "sites": [["Fe", "4i", 0.3839, 0, 0.2557], ["Al", "2a", 0, 0, 0], ["Al", "4g", 0, 0.3238, 0], ["Al", "4h", 0, 0.3233, 0.5], ["Al", "8j", 0.2394, 0.087, 0.7369], ["Si", "8j", 0.133, 0.1646, 0.2429], ["O", "4i", 0.2333, 0, 0.9664], ["O", "4i", 0.2629, 0, 0.537], ["O", "8j", 0.0004, 0.088, 0.768], ["O", "8j", 0.0214, 0.2485, 0.25], ["O", "8j", 0.0213, 0.3986, 0.2482], ["O", "8j", 0.2439, 0.3384, 0.9887], ["O", "8j", 0.2465, 0.339, 0.5183]], "relaxed_in": "r²SCAN+U (U = 2.5 eV on Fe)", "starting_structure": "a calculated one from the Alexandria database"}, "values": {"gap_slope_with_pressure_meV_per_GPa": 0.0, "gap_slope_with_log_volume_eV": 0.01, "least_direct_gap_slope_with_log_volume_eV": -0.01, "log_moment_slope_with_log_volume": 0.02, "hydrostatic_bulk_modulus_GPa": 197}, "ground_state": {"method": "r²SCAN+U", "program": "dft", "energy_above_hull_meV_per_atom": 13, "band_gap_eV": 0.24, "magnetic_order": "antiferromagnetic"}, "notes_on_the_results": {"notes": ["With 1% less and more volume (steps of 0.01 in ln V), and the shape and atoms relaxed, in the same magnetic order, the pressure changes by +2.01 and −1.93 GPa, which is a bulk modulus of 197 GPa. Each 1% of volume changes a by 0.32%, b by 0.33% and c by 0.34%, and the angles too.", "The r²SCAN+U gap changes by 0 meV when squeezed and by 0 meV when stretched, so dE/d ln V is 0.01 eV and dE/dP is 0.0 meV per GPa.", "The least direct gap changes by 0 meV when squeezed and by 0 meV when stretched, so its dE/d ln V is −0.01 eV and its dE/dP is 0.1 meV per GPa.", "The integral of the spin density's size, which is 0.23 μB per atom, changes by −0.02% when squeezed and by +0.02% when stretched, so d ln m/d ln V is 0.02.", "A slope of under 1 eV in the volume is within the method's error, so even its sign is unsure."]}, "run_times": {"this_property": ["r²SCAN+U relaxation in a fixed cell, 7 runs (78 atoms, 60 k-points, spin-polarised): from 2.1 min (2 steps) to 5.8 min (6 steps) on 16 vCPUs (AMD EPYC), summing to 28 min.", "r²SCAN+U single point with band energies, 3 runs (78 atoms, 60 k-points, bands at 65 k-points, spin-polarised): 2.0 to 2.7 min each on 16 vCPUs (AMD EPYC), summing to 7.2 min.", "Together these used 9.5 vCPU-hours."]}}